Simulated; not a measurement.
{"material": "amorphous SiO₂/largely crystalline HfO₂ with an oxide layer of 75% Po and 25% Ra", "family": "dipole layers between amorphous silica and largely crystalline hafnia", "design": {"dopant": "Ra", "codopant": "Po", "share": 75}, "added_cations_1e14_per_cm2": {"Po": 5.44, "Ra": 1.81}, "method": "Learned potentials made this structure. NEP89 quenched the two films, and PET-MAD relaxed them, and then, with every mass set to 25 u, melted the middle of the stack at 5000 K, held it at 3200 K for 4.5 ps, cooled it to 1400 K in 9 ps and then to 100 K, and relaxed it. r²SCAN at 500 eV (PAW, Γ point, dipole correction) then relaxed it for up to 12 steps, towards 0.12 eV/Å. Atoms tagged 0 stayed where the potentials put them, and those tagged 2 moved as one body. The undoped stacks' and crystalline oxides' values were calculated beforehand in the DFT code, with the same PAW files. A threshold shift is the vacuum step of a blank, which is the same stack with a layer of HfO₂, less this stack's.", "check_against_measurements": "This method missed its check: for six elements, differences between mean shifts were 0.32 V off, where 0.25 was allowed and predicting no change gives 0.44. That supports a large change's direction, and not its size. The other quantities are unchecked. No measured shift was compared for Po. No measured shift was compared for Ra.", "limits": "There is no silicon channel, gate metal or fixed charge, and the layer was put at the interface by hand. The potentials have no explicit long-range electrostatics. PET-MAD's energies favour large dipoles more than r²SCAN's do, so it probably exaggerates differences between layers. The slab's free faces can set its gap. The melt's height is fixed by an assumed volume for each oxide, which the added thickness mostly repeats.", "note": "This is one small glass. Its step scatters from glass to glass by 0.6 to 1.2 V, depending on the layer, so only the mean of many is a prediction. A state's shares are as the DFT code divides it among the atoms, and another division would give other shares.", "zero_of_the_shifts": "The blank only adds HfO₂ to HfO₂, which should shift nothing, yet its vacuum step lies 0.26 ± 0.05 V from that of the stack with no layer, for an unknown cause. So the zero of these shifts is unsure by about that much, and those from the blank were mostly more negative than the measured ones.", "threshold_shift_of_all_cells_V": {"mean": -1.266, "standard_error": 0.074, "cells": 126, "mean_from_the_stack_with_no_layer": -0.997}, "r2SCAN": {"vacuum_step_hafnia_less_silica_eV": 0.044, "slab_gap_eV": 2.476, "highest_filled_state_shares": {"O": 0.95, "Si": 0.0, "Hf": 0.05, "Po": 0.0, "Ra": 0.0}, "lowest_empty_state_shares": {"O": 0.5, "Si": 0.01, "Hf": 0.03, "Po": 0.46, "Ra": 0.01}, "threshold_shift_V": -1.688, "largest_force_left_eV_per_angstrom": 0.071, "dopants": {"Po": {"effective_coordination_number": 3.64, "oxygen_bond_angstrom": 2.071, "share_of_its_oxygens_on_Si": 0.29, "share_of_its_oxygens_on_Hf": 0.62}, "Ra": {"effective_coordination_number": 6.06, "oxygen_bond_angstrom": 2.824, "share_of_its_oxygens_on_Si": 0.08, "share_of_its_oxygens_on_Hf": 0.77}}, "Si_O_Si_bridges": 45, "oxygens_on_one_Si": 6, "O_O_bonds": 0}, "structure_from_the_learned_potentials": {"cell_angstrom": [10.5, 10.5, 30.0], "elements": "O Si Si O O Si Si O O Si O O Si O O O O O Si O O O O O O O O O Si O O Si O O O Si Si O O O Si O O O Si O O Si O O Si Si Si O Si O O O O Si O O Si Si Si O Si Si O O O O O O Hf O Hf Hf O O O O Hf Hf O Hf O O O O O O Hf Hf O O Hf Hf O O Hf O O Hf Hf O O O O Hf Hf O O Hf O O Hf O O O O O Hf O O Hf O Hf O Hf O O O O Hf O O O Hf O O O O Hf O O Po O Po O Ra O Po O Po O Po O O O O Po Ra O O O", "tags": "0111010000010110100011110101010100000000111101111010001110010101110110011122112221212211122212112211221222211112112111221212121112222212112211211111111111111111111111", "positions_angstrom": [[0.079, 10.281, 7.824], [8.862, 4.039, 11.42], [6.764, 5.834, 10.776], [1.125, 3.532, 9.973], [1.404, 2.57, 7.621], [6.96, 3.399, 9.264], [5.028, 10.358, 7.189], [2.867, 2.865, 5.51], [10.083, 4.404, 7.844], [9.795, 4.608, 6.233], [2.537, 8.238, 8.593], [8.455, 3.379, 9.975], [1.362, 2.436, 5.999], [7.948, 0.438, 14.034], [1.604, 1.296, 11.482], [9.0, 10.304, 5.665], [7.584, 7.112, 10.238], [5.268, 10.115, 8.768], [1.043, 3.939, 8.42], [8.203, 4.44, 5.882], [8.575, 9.422, 9.718], [5.494, 6.392, 11.586], [6.789, 8.312, 14.851], [0.816, 9.23, 10.213], [4.459, 1.349, 6.885], [0.788, 6.748, 13.124], [0.972, 0.906, 5.609], [4.208, 8.48, 10.547], [0.024, 10.211, 6.187], [5.256, 4.237, 15.372], [4.045, 9.175, 6.656], [4.895, 2.093, 11.27], [6.815, 3.069, 7.665], [0.403, 8.743, 5.666], [2.076, 5.134, 8.026], [9.358, 0.05, 8.877], [3.682, 5.298, 8.248], [0.218, 3.483, 5.472], [10.279, 6.094, 5.783], [7.656, 1.917, 5.546], [4.101, 6.905, 10.935], [0.96, 9.778, 18.786], [7.512, 4.875, 11.866], [5.082, 2.5, 12.824], [0.621, 7.326, 6.406], [3.792, 5.778, 9.807], [4.722, 0.458, 11.23], [4.197, 10.018, 10.005], [7.245, 9.016, 12.122], [2.228, 7.192, 6.195], [2.353, 7.212, 13.523], [4.264, 2.882, 6.357], [7.805, 0.562, 6.411], [8.265, 0.832, 7.956], [1.254, 0.304, 10.226], [6.069, 2.414, 10.192], [6.424, 4.932, 9.468], [6.435, 10.212, 6.406], [4.238, 3.925, 7.614], [0.111, 6.674, 11.626], [4.31, 6.599, 7.494], [1.098, 6.782, 10.359], [3.308, 7.849, 7.204], [2.02, 2.844, 11.134], [1.106, 7.946, 9.246], [10.289, 0.971, 9.854], [7.058, 3.302, 6.094], [8.174, 8.448, 10.961], [3.086, 6.747, 12.154], [5.545, 3.432, 5.477], [0.199, 7.421, 7.99], [8.736, 0.031, 17.037], [1.391, 7.167, 19.976], [7.73, 5.778, 15.056], [4.193, 3.668, 23.002], [0.311, 3.67, 24.476], [2.829, 0.089, 18.374], [10.352, 9.294, 17.16], [5.609, 5.422, 22.519], [3.079, 5.417, 22.714], [2.753, 0.166, 24.525], [9.925, 2.288, 18.645], [6.857, 1.917, 24.102], [0.361, 5.57, 20.428], [8.33, 5.418, 22.714], [6.858, 8.916, 24.102], [2.514, 8.77, 13.804], [7.381, 4.509, 17.697], [2.547, 3.501, 14.969], [8.002, 7.166, 24.526], [5.562, 3.67, 24.474], [5.606, 1.92, 22.517], [9.037, 1.262, 15.434], [1.608, 8.915, 24.104], [2.965, 6.254, 14.682], [9.387, 5.437, 18.938], [1.608, 5.416, 24.105], [4.194, 7.168, 23.003], [9.519, 3.612, 20.896], [9.528, 7.17, 20.996], [1.608, 1.917, 24.102], [0.312, 0.17, 24.476], [7.226, 1.994, 16.296], [9.445, 3.668, 23.002], [9.444, 7.169, 23.002], [0.311, 7.172, 24.478], [0.357, 1.921, 22.519], [2.349, 1.227, 16.767], [9.98, 0.197, 20.888], [5.358, 8.801, 20.22], [5.326, 5.368, 20.296], [3.08, 8.916, 22.714], [9.464, 3.041, 12.527], [8.362, 3.42, 19.192], [8.003, 0.166, 24.525], [1.385, 3.959, 19.946], [6.555, 0.492, 17.598], [4.783, 1.311, 18.438], [2.752, 7.164, 24.527], [3.079, 1.919, 22.713], [9.524, 7.639, 16.23], [8.329, 8.918, 22.714], [7.19, 3.973, 15.86], [2.754, 3.667, 24.528], [2.022, 9.225, 16.568], [9.443, 0.168, 23.001], [4.808, 0.161, 20.884], [5.521, 2.032, 20.33], [6.56, 9.23, 18.603], [4.193, 0.168, 23.001], [5.561, 0.172, 24.475], [0.359, 5.422, 22.52], [8.33, 1.919, 22.712], [5.561, 7.171, 24.478], [0.157, 8.75, 20.399], [0.358, 8.921, 22.518], [6.785, 6.919, 19.96], [7.225, 1.645, 19.217], [6.858, 5.416, 24.104], [5.608, 8.921, 22.519], [4.416, 7.141, 20.911], [0.417, 1.839, 14.528], [8.004, 3.666, 24.527], [0.457, 2.021, 20.314], [5.554, 10.324, 15.882], [9.941, 5.25, 11.392], [8.593, 7.433, 14.425], [9.381, 8.368, 18.761], [8.026, 6.878, 18.334], [4.277, 3.6, 20.793], [2.858, 3.648, 17.865], [3.573, 2.85, 10.676], [0.348, 3.762, 14.026], [2.759, 0.177, 9.54], [6.168, 10.065, 13.871], [1.887, 3.731, 12.467], [2.011, 0.132, 15.006], [4.6, 5.479, 18.493], [2.254, 1.397, 19.718], [9.527, 7.875, 11.705], [3.909, 8.974, 18.853], [3.96, 4.289, 13.794], [4.421, 7.416, 16.723], [10.499, 10.134, 15.253], [9.057, 3.342, 15.275], [6.729, 3.848, 20.339]]}, "structure_after_r2SCAN": {"cell_angstrom": [10.5, 10.5, 30.0], "elements": "O Si Si O O Si Si O O Si O O Si O O O O O Si O O O O O O O O O Si O O Si O O O Si Si O O O Si O O O Si O O Si O O Si Si Si O Si O O O O Si O O Si Si Si O Si Si O O O O O O Hf O Hf Hf O O O O Hf Hf O Hf O O O O O O Hf Hf O O Hf Hf O O Hf O O Hf Hf O O O O Hf Hf O O Hf O O Hf O O O O O Hf O O Hf O Hf O Hf O O O O Hf O O O Hf O O O O Hf O O Po O Po O Ra O Po O Po O Po O O O O Po Ra O O O", "tags": "0111010000010110100011110101010100000000111101111010001110010101110110011122112221212211122212112211221222211112112111221212121112222212112211211111111111111111111111", "positions_angstrom": [[0.079, 10.281, 7.824], [8.842, 4.02, 11.404], [6.778, 5.846, 10.713], [1.134, 3.507, 9.96], [1.404, 2.57, 7.621], [6.936, 3.376, 9.265], [5.028, 10.358, 7.189], [2.867, 2.865, 5.51], [10.083, 4.404, 7.844], [9.795, 4.608, 6.233], [2.537, 8.238, 8.593], [8.424, 3.33, 9.974], [1.362, 2.436, 5.999], [7.801, 0.279, 14.032], [1.6, 1.265, 11.48], [9.0, 10.304, 5.665], [7.609, 7.091, 10.126], [5.268, 10.115, 8.768], [1.043, 3.939, 8.42], [8.203, 4.44, 5.882], [8.598, 9.413, 9.709], [5.534, 6.437, 11.531], [6.712, 8.085, 14.808], [0.829, 9.22, 10.223], [4.459, 1.349, 6.885], [0.774, 6.675, 13.082], [0.972, 0.906, 5.609], [4.148, 8.473, 10.557], [0.024, 10.211, 6.187], [5.164, 4.142, 15.385], [4.045, 9.175, 6.656], [4.891, 2.068, 11.291], [6.815, 3.069, 7.665], [0.403, 8.743, 5.666], [2.076, 5.134, 8.026], [9.358, 0.05, 8.877], [3.682, 5.298, 8.248], [0.218, 3.483, 5.472], [10.279, 6.094, 5.783], [7.656, 1.917, 5.546], [4.105, 6.887, 10.931], [0.766, 9.563, 18.761], [7.522, 4.906, 11.816], [5.12, 2.448, 12.836], [0.621, 7.326, 6.406], [3.799, 5.762, 9.8], [4.701, 0.435, 11.226], [4.183, 10.007, 9.997], [7.229, 8.92, 12.079], [2.228, 7.192, 6.195], [2.345, 7.043, 13.512], [4.264, 2.882, 6.357], [7.805, 0.562, 6.411], [8.265, 0.832, 7.956], [1.256, 0.295, 10.213], [6.022, 2.392, 10.164], [6.405, 4.91, 9.441], [6.435, 10.212, 6.406], [4.238, 3.925, 7.614], [0.11, 6.609, 11.587], [4.31, 6.599, 7.494], [1.126, 6.765, 10.346], [3.308, 7.849, 7.204], [1.99, 2.829, 11.156], [1.11, 7.939, 9.249], [10.297, 0.968, 9.844], [7.058, 3.302, 6.094], [8.173, 8.403, 10.921], [3.122, 6.624, 12.153], [5.545, 3.432, 5.477], [0.199, 7.421, 7.99], [8.552, -0.206, 17.002], [1.177, 6.985, 20.006], [7.77, 5.486, 14.817], [3.983, 3.467, 22.982], [0.101, 3.47, 24.457], [2.644, -0.118, 18.422], [10.183, 9.048, 17.15], [5.399, 5.222, 22.499], [2.869, 5.217, 22.694], [2.543, -0.034, 24.505], [9.713, 2.078, 18.612], [6.647, 1.716, 24.083], [0.168, 5.366, 20.423], [8.12, 5.217, 22.694], [6.648, 8.716, 24.083], [2.62, 8.563, 13.884], [7.27, 4.329, 17.611], [2.496, 3.19, 14.944], [7.792, 6.966, 24.506], [5.352, 3.47, 24.454], [5.396, 1.72, 22.497], [8.913, 1.054, 15.447], [1.398, 8.715, 24.084], [2.844, 5.988, 14.641], [9.163, 5.251, 18.955], [1.398, 5.216, 24.085], [3.984, 6.967, 22.984], [9.307, 3.402, 20.87], [9.3, 6.981, 20.959], [1.398, 1.716, 24.082], [0.102, -0.03, 24.456], [7.08, 1.803, 16.254], [9.235, 3.467, 22.982], [9.234, 6.969, 22.983], [0.101, 6.972, 24.459], [0.147, 1.721, 22.499], [2.147, 0.972, 16.765], [9.767, 0.003, 20.852], [5.152, 8.591, 20.226], [5.121, 5.187, 20.289], [2.87, 8.716, 22.694], [9.378, 3.029, 12.545], [8.181, 3.24, 19.165], [7.793, -0.034, 24.505], [1.17, 3.764, 19.902], [6.4, 0.299, 17.613], [4.603, 1.092, 18.399], [2.542, 6.964, 24.507], [2.869, 1.719, 22.693], [9.358, 7.391, 16.183], [8.12, 8.718, 22.694], [7.116, 3.781, 15.809], [2.544, 3.466, 24.508], [1.841, 8.943, 16.539], [9.233, -0.032, 22.981], [4.594, -0.038, 20.849], [5.322, 1.836, 20.324], [6.344, 9.016, 18.562], [3.983, -0.032, 22.982], [5.351, -0.029, 24.455], [0.149, 5.222, 22.5], [8.12, 1.718, 22.693], [5.351, 6.97, 24.458], [-0.067, 8.554, 20.398], [0.148, 8.72, 22.498], [6.615, 6.748, 20.029], [7.031, 1.435, 19.203], [6.648, 5.216, 24.084], [5.398, 8.72, 22.5], [4.202, 6.949, 20.895], [0.288, 1.591, 14.417], [7.794, 3.466, 24.507], [0.249, 1.834, 20.295], [5.393, 10.128, 15.822], [9.957, 5.186, 11.31], [8.506, 7.235, 14.379], [9.174, 8.169, 18.723], [7.805, 6.699, 18.415], [4.08, 3.401, 20.731], [2.81, 3.42, 17.88], [3.558, 2.855, 10.75], [0.275, 3.531, 14.077], [2.753, 0.179, 9.509], [6.066, 9.842, 13.9], [1.756, 3.692, 12.48], [1.867, -0.111, 15.051], [4.516, 5.364, 18.462], [2.056, 1.185, 19.73], [9.523, 7.8, 11.651], [3.7, 8.764, 18.868], [3.865, 4.128, 13.854], [4.242, 7.332, 16.697], [10.347, 9.924, 15.251], [9.034, 3.126, 15.359], [6.527, 3.66, 20.269]]}, "run_times": ["melt and quench of 2 cells with the learned potential PET-MAD, 64 runs (166 atoms): 2,063 to 6,003 s each on 4 vCPUs (AMD EPYC, Intel Xeon).", "r²SCAN relaxation, 128 runs (166 atoms): 557 to 3,109 s each on 16 vCPUs (AMD EPYC, Intel Xeon).", "HSE06 single point, 4 runs (166 atoms): 847 to 1,569 s each on 16 vCPUs (AMD EPYC, Intel Xeon)."]}